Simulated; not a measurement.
{"formula": "RbAcSiS4", "space_group": "P2_1/m", "property": "band gap", "method": {"name": "HSE06, without phonons or spin–orbit coupling, but for the values that name the coupling", "program": "dft", "known_error": "In our tests on 150 semiconductors to which it gave 1 to 4 eV, HSE06 missed the measured gap by 0.3 eV on average, and was up to about 1 eV too narrow in ionic ones."}, "notes": ["The change that spin–orbit coupling makes to the gap is from HSE06 made self-consistent with it.", "Coordinates of k are in the reciprocal axes of the conventional cell."], "values": {"band_gap_eV": 3.94, "gap_type": "indirect, but nearly direct", "valence_top_at": "Γ", "conduction_bottom_at": "zone-boundary point k = (0.5, 0, 0)", "least_direct_gap_eV": 3.95, "least_direct_gap_at": "zone-boundary point k = (0.5, 0, 0)", "band_gap_with_spin_orbit_eV": 3.93, "least_direct_gap_with_spin_orbit_eV": 3.95}, "structure": {"cell": {"a": 6.669, "b": 6.689, "c": 9.035, "beta": 107.84}, "sites": [["Rb", "2e", 0.2138, 0.25, 0.431], ["Ac", "2e", 0.2665, 0.25, 0.9514], ["Si", "2e", 0.7, 0.25, 0.8069], ["S", "2e", 0.8722, 0.25, 0.0511], ["S", "2e", 0.8964, 0.25, 0.6646], ["S", "4f", 0.5042, 0.4992, 0.2324]], "relaxed_in": "r²SCAN+rVV10", "starting_structure": "a calculated one from the Alexandria database"}, "ground_state": {"method": "r²SCAN+rVV10", "program": "dft", "energy_above_hull_meV_per_atom": 0, "band_gap_eV": 3.36, "band_gap_with_spin_orbit_eV": 3.35, "magnetic_order": "none"}, "run_times": {"this_property": ["HSE06 single point with band energies, 2 runs (14 atoms): 17 s (18 k-points, bands at 6 k-points) and 22 s (12 k-points, bands at 2 k-points) on 16 vCPUs.", "HSE06+SOC single point with band energies (14 atoms, 12 k-points, bands at 2 k-points): 7.5 min on 32 vCPUs (Intel Xeon).", "Together these used 4.2 vCPU-hours."]}}